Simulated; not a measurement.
{"formula": "ScCo2Ge2", "space_group": "I4/mmm", "property": "Bader charges", "method": {"name": "r²SCAN, with Bader's analysis of the density", "program": "our DFT code", "known_error": "In our tests on over 100 crystals, our DFT code's and VASP's mean charges of an element differed by 0.01 e in the median, and by about 0.3 e at most, in perchlorates, where our DFT code's match a calculation with all the electrons."}, "notes": ["A Bader charge is not an oxidation state: in a salt it's usually smaller, and in an alloy it also counts how the atoms share the space.", "Our own script averages the atoms' charges, and gives any maximum of the density on a bond between two like atoms of a non-metal or metalloid to those atoms.", "Electrons between the atoms, as in an electride, count as an atom's unless the density has a maximum there.", "The remaining notes are on the crystal's structure and ground state.", "r²SCAN puts the magnetic metals Cr, Fe and Co too low in energy beside many of their compounds, so one that has been made can seem unstable, most of all where that element is among its competing phases."], "caution": "The crystal's structure or ground state is in some doubt; see the notes after the results.", "structure": {"cell": {"a": 3.824, "c": 9.966}, "sites": [["Sc", "2a", 0, 0, 0], ["Co", "4d", 0, 0.5, 0.25], ["Ge", "4e", 0, 0, 0.3766]], "relaxed_in": "r²SCAN", "starting_structure": "a calculated one from the Open Quantum Materials Database"}, "values": {"mean_charges_e": {"Sc": 1.62, "Co": -0.28, "Ge": -0.53}, "mean_basin_volumes_Å3": {"Sc": 11.5, "Co": 13.2, "Ge": 17.5}}, "ground_state": {"method": "r²SCAN", "program": "our DFT code", "energy_above_hull_meV_per_atom": 16, "magnetic_order": "antiferromagnetic", "kind_of_order_is_decided_in_this_method": false}, "notes_on_the_results": {"notes": ["The remaining notes are on the crystal's structure and ground state.", "The magnetic order is undecided, since the lowest states are too close to rank with confidence. DFT often gives a metal weak moments that the real one lacks, so this one's may not be real."]}, "run_times": {"this_property": ["Our DFT code, r²SCAN single point with Bader charges (10 atoms, 600 k-points, spin-polarised): 1.9 min on 4 vCPUs (AMD EPYC)."]}}